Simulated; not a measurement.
{"formula": "Ga2S3", "space_group": "Cc", "property": "Seebeck coefficient against doping and temperature", "of": {"carriers": "electrons"}, "method": {"name": "Boltzmann equation at a constant relaxation time, on r²SCAN's bands with spin–orbit coupling", "program": "The DFT code and BoltzTraP2 26.3.1", "known_error": "In our only tests with gaps over 1 eV in r²SCAN, on three oxides and TiCoSb, whose gaps reach 2.2 eV, it fell short of all 14 measured coefficients, typically by a third."}, "notes": ["BoltzTraP2 interpolated the bands from 231 k-points that symmetry leaves distinct, and misses further points near the edges by about 1 meV.", "Each mass is that of one parabolic band with as many electrons and the same conductivity or Seebeck coefficient.", "The values without an axis are for grains of all orientations side by side. In so low a symmetry the axes are the conductivity's principal ones, which are found anew at each doping and temperature.", "While one sign of carrier conducts, the coefficient depends on how the relaxation time changes with energy, and not on its length. The second set of values has scattering in proportion to the density of states, which in doped crystals missed measurements by more, nearly always falling short, and sometimes had the wrong sign.", "Doping only moves the Fermi level in the static crystal's bands, which is crude at 10²¹ per cm³. Phonon drag and polarons are left out, and whether the crystal can be so doped or so heated isn't calculated.", "The remaining notes are on the crystal's structure and ground state.", "The gap in r²SCAN is typically 20 to 30% too narrow, by our tests."], "caution": "Some of these results are doubtful; see the notes after them.", "values": {"net_doping_per_cm3": [1e+18, 1e+19, 1e+20, 1e+21], "seebeck_coefficient_microvolt_per_K": {"300 K": [-336, -155, -44, null], "600 K": [-431, -239, -96, -91], "900 K": [-508, -315, -163, -118]}, "seebeck_coefficient_with_scattering_by_density_of_states_microvolt_per_K": {"300 K": [-283, -110, -15, null], "600 K": [-371, -181, -35, 74], "900 K": [-428, -234, -66, 54]}, "seebeck_coefficient_by_axis_microvolt_per_K": {"best conducting": {"300 K": [-337, -156, -47, null], "600 K": [-434, -244, -103, -87], "900 K": [-514, -321, -169, -111]}, "second": {"300 K": [-335, -154, -43, null], "600 K": [-429, -238, -95, -96], "900 K": [-507, -314, -164, -125]}, "third": {"300 K": [-335, -153, -41, null], "600 K": [-426, -234, -86, -96], "900 K": [-497, -304, -150, -125]}}, "conductivity_over_relaxation_time_1e18_per_ohm_m_s": {"300 K": [0.093, 0.9, 7.3, null], "600 K": [0.085, 0.83, 6.8, 32], "900 K": [0.071, 0.69, 5.7, 29]}, "conductivity_over_relaxation_time_by_axis_1e18_per_ohm_m_s": {"best conducting": {"300 K": [0.12, 1.2, 10, null], "600 K": [0.11, 1.1, 9.4, 50], "900 K": [0.097, 0.95, 8.0, 43]}, "second": {"300 K": [0.079, 0.76, 6.0, null], "600 K": [0.071, 0.7, 5.6, 28], "900 K": [0.06, 0.58, 4.7, 25]}, "third": {"300 K": [0.079, 0.76, 5.8, null], "600 K": [0.07, 0.68, 5.2, 20], "900 K": [0.057, 0.55, 4.3, 19]}}, "fermi_level_above_the_conduction_band_bottom_eV": {"300 K": [-0.03, 0.04, 0.23, null], "600 K": [-0.13, 0.0, 0.21, 0.48], "900 K": [-0.25, -0.07, 0.16, 0.44]}, "conductivity_mass_in_electron_masses": {"300 K": [0.3, 0.31, 0.39, null], "600 K": [0.33, 0.34, 0.42, 0.87], "900 K": [0.4, 0.41, 0.5, 0.97]}, "seebeck_mass_in_electron_masses": {"300 K": [0.29, 0.3, 0.32, null], "600 K": [0.31, 0.31, 0.37, 1.6], "900 K": [0.37, 0.38, 0.49, 1.5]}, "highest_power_factor_over_relaxation_time_1e10_W_per_m_K2_s": {"300 K": 13, "600 K": 27, "900 K": 41}, "doping_at_that_power_factor_per_cm3": {"300 K": 9e+20, "600 K": 1e+21, "900 K": 1e+21}, "seebeck_coefficient_at_that_power_factor_microvolt_per_K": {"300 K": -62, "600 K": -91, "900 K": -118}, "with_a_coefficient_of_at_least_100_microvolt_per_K": {"highest_power_factor_over_relaxation_time_1e10_W_per_m_K2_s": {"300 K": 2.2, "600 K": 6.2}, "doping_at_that_power_factor_per_cm3": {"300 K": 1e+19, "600 K": 9e+19}, "seebeck_coefficient_at_that_power_factor_microvolt_per_K": {"300 K": -134, "600 K": -100}}, "gap_of_these_bands_eV": 2.33}, "structure": {"cell": {"a": 11.254, "b": 6.458, "c": 7.059, "beta": 121.07}, "sites": [["Ga", "4a", 0, 0.0664, 0], ["Ga", "4a", 0.1591, 0.4023, 0.4903], ["S", "4a", 0.0303, 0.4128, 0.1076], ["S", "4a", 0.2021, 0.0893, 0.6343], ["S", "4a", 0.3631, 0.413, 0.117]], "relaxed_in": "r²SCAN", "starting_structure": "a measured one from the Crystallography Open Database"}, "ground_state": {"method": "r²SCAN", "program": "dft", "energy_above_hull_meV_per_atom": 0, "magnetic_order": "none"}, "notes_on_the_results": {"notes": ["The bands have a gap of 2.33 eV, against a gap of 2.33 eV without spin–orbit coupling.", "Within 0.3 eV of their bottom, the conduction bands have minima at Γ (one valley).", "A null Seebeck coefficient at one doping is where the Fermi level would lie over 0.5 eV beyond the gap, which wasn't calculated.", "The highest power factor is sought among the dopings of 10¹⁷ to 10²¹ per cm³ that give the coefficient the carriers' own sign, and leave the Fermi level within 0.5 eV of the gap. At 300, 600 and 900 K it is still rising at one of those limits. At 300 and 600 K its coefficient is under 100 μV/K in size, so the carriers' own conduction of heat would leave a poor thermoelectric."]}, "run_times": {"this_property": ["r²SCAN+SOC single point with band energies, 3 runs (10 atoms, 48 k-points): from 25 s (bands at 55 k-points) to 60 s (bands at 142 k-points) on 16 vCPUs (AMD EPYC), summing to 2.0 min.", "BoltzTraP2, band interpolation and Boltzmann transport (10 atoms, 16 bands, 231 irreducible k-points): 7 s on 4 vCPUs (AMD EPYC).", "BoltzTraP2, band interpolation and search for valleys (10 atoms, 16 bands, 231 irreducible k-points): 2 s on 4 vCPUs (AMD EPYC).", "Together these used 32 vCPU-minutes."]}}